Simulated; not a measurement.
{"formula": "Ca2AgGa2", "space_group": "C2/m", "property": "orbital make-up of the electronic states", "method": {"name": "r²SCAN, with Löwdin's projections of the states", "program": "our DFT code", "known_error": "In our tests on 61 crystals, our DFT code and VASP agreed within 0.05 eV on a centre and 1 point on a share nine times in ten, but another choice of orbitals often changes a share by 10 to 60% of itself, and typically moves a centre by 0.1 eV, or by 0.3 for an early metal's d and 0.7 for a metal's p."}, "notes": ["Our DFT code projects the states on free atoms' orbitals, made orthogonal by Löwdin's method, and our own script averages over energy, so counts and shares are approximate.", "A shell's centre is the mean energy of the middle 80% of its filled states, over all its element's atoms, and its marks are the means around their 10% and 90% points. Its count includes its share of the bonds, so a formally empty shell has one too.", "Energies are from the Fermi level, and states are counted down to −12 eV, or −17 for Ga 4s and Ga 4p. A shell may have gaps between its marks, so its centre is a mean and needn't be a level. Weight in a distant band can pull a mark far out, and the centre too.", "Densities of states are of both spins, and are converged to about 5%, except beside narrow peaks and in dips. Those at the Fermi level are averaged over about 0.1 eV, so beside a steep edge they take in its tail.", "The rest of the states lies in shells that aren't named, such as most elements' outer s, or in no orbital, as between the atoms. Most metals' empty p shells aren't projected on, so their neighbours' counts and shares take in part of that weight.", "The empty d shell of Ca is projected on for the shares, and not for the counts.", "The d shell of Ca is wide enough to take in part of the neighbours' states, so its weight at the Fermi level can be too high."], "values": {"filled_shells": {"Ag 4d": {"electrons_per_atom": 9.8, "centre_eV": -5.16, "lower_mark_eV": -5.8, "upper_mark_eV": -4.5}, "Ga 4s": {"electrons_per_atom": 1.4, "centre_eV": -6.12, "lower_mark_eV": -8.0, "upper_mark_eV": -2.2}, "Ga 4p": {"electrons_per_atom": 2.9, "centre_eV": -1.82, "lower_mark_eV": -5.3, "upper_mark_eV": -0.3}}, "states_at_the_fermi_level_per_eV_per_atom": 0.51, "mean_states_per_eV_per_atom_in_ranges_from_the_fermi_level": {"−1.5 to 0 eV": 0.54, "−0.3 to 0 eV": 0.58, "0 to 0.3 eV": 0.51, "0 to 1.5 eV": 0.43}, "shares_at_the_fermi_level_percent": {"Ga 4p": 56, "Ca 3d": 31, "Ag 4d": 2, "Ga 4s": 2, "the rest": 8}, "states_at_the_fermi_level_per_eV_per_atom_of_its_element": {"Ca 3d": 0.4, "Ag 4d": 0.063, "Ga 4s": 0.027, "Ga 4p": 0.71}}, "structure": {"cell": {"a": 10.574, "b": 4.614, "c": 11.011, "beta": 118.17}, "sites": [["Ca", "4i", 0.014, 0, 0.3295], ["Ca", "4i", 0.1934, 0, 0.1099], ["Ag", "4i", 0.2735, 0, 0.6487], ["Ga", "4i", 0.3631, 0, 0.4374], ["Ga", "4i", 0.4883, 0, 0.1079]], "relaxed_in": "r²SCAN", "starting_structure": "a calculated one from the Alexandria database"}, "ground_state": {"method": "r²SCAN", "program": "our DFT code", "energy_above_hull_meV_per_atom": 32, "magnetic_order": "none"}, "notes_on_the_results": {"notes": ["Within 1.5 eV of the Fermi level the density of states, per eV and atom and averaged over about 0.1 eV, is highest (0.74) at the upper end of that range. Within 1.5 eV of the Fermi level it is lowest (0.28) at +1.20 eV."]}, "run_times": {"this_property": ["Our DFT code, r²SCAN single point with density of states, 2 runs (10 atoms, 9×9×9 k-mesh, 16×16×16 k-mesh for the density of states): 1.8 to 1.9 min each on 16 vCPUs (AMD EPYC).", "Of these, the runs added for the analysis of the shells (methods run: r²SCAN) used 28 vCPU-minutes.", "Of these, the runs added for the analysis of the Fermi level (methods run: r²SCAN) used 30 vCPU-minutes.", "A calculation may also rest on runs that weren't added for it."]}}